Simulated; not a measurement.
{"formula": "Hf4CN", "space_group": "I4_1md", "property": "optical response and colour of a metal", "method": {"name": "r²SCAN", "program": "dft", "known_error": "In our tests on 21 metals, its reflectance near 633 nm missed the measured one by 4 percentage points in the median, but by 19 to 28 in copper, TiN and AuAl₂, and in an earlier test by 38 in VN."}, "notes": ["The spectrum is that of independent particles, without local fields or spin–orbit coupling. The free electrons' damping isn't calculated, but taken as 0.1 eV. The transitions between bands are smeared by 0.1 eV, and their lifetimes, which would smooth peaks and dips, are left out.", "A reflectance is a flat surface's at normal incidence, and the colour is that of its mirror reflection in daylight. They and ε are means over polarisations. The film is free-standing and has that mean ε, and the sunlight is AM1.5G. The sphere is far smaller than the wavelength, and a value for a range is a mean over photon energy.", "The lowest plasmon is taken as the first energy at which ε₁ rises through zero with an ε₂ under 2, or under 5 if that zero is sharp. The strongest peak of energy loss can lie far higher. Over 8 eV ε₁ often grazes zero, so the plasmon can be many eV wide, and another zero could have counted. Its energy hasn't been tested against measurement."], "values": {"unscreened_plasma_energy_of_free_electrons_eV": 3.65, "least_unscreened_plasma_energy_over_polarisations_eV": 3.51, "polarisation_of_plasmon_and_onset": "none, as they are those of the mean ε", "lowest_plasmon_eV": 18.01, "interband_onset_eV": null, "reflectance_percent": {"450 nm": 37, "550 nm": 42, "633 nm": 45, "650 nm": 46}, "permittivity_at_633_nm": {"ε1": 2.7, "ε2": 14}, "interband_ε2": {"0.5 eV": 31, "0.75 eV": 18, "1 eV": 19, "1.25 eV": 16, "1.5 eV": 16, "2 eV": 13, "3 eV": 9.4, "5 eV": 8.4}, "colour_CIELAB": {"L*": 71, "a*": 1, "b*": 6, "C*": 6}, "sunlight_absorbed_by_an_opaque_piece_percent": 51, "daylight_through_a_10_nm_film_percent": 35, "width_of_hyperbolic_range_eV": 0.0, "absorption_of_a_small_sphere_in_water_um2_per_um3": {"400 to 700 nm": 18, "700 to 1350 nm": 7.5}, "mean_interband_ε2_from_800_to_2500_nm": 19}, "structure": {"cell": {"a": 7.588, "c": 6.593}, "sites": [["Hf", "8b", 0, 0.2026, 0], ["Hf", "8b", 0, 0.2044, 0.4935], ["C", "4a", 0, 0, 0.7428], ["N", "4a", 0, 0, 0.251]], "relaxed_in": "r²SCAN", "starting_structure": "a calculated one from the Alexandria database"}, "ground_state": {"method": "r²SCAN", "program": "dft", "energy_above_hull_meV_per_atom": 38, "magnetic_order": "none"}, "notes_on_the_results": {"notes": ["The DFT code found the electrons' ground state again for the spectrum, with its own PAW datasets, at the structure that an earlier build had relaxed. The spectrum's ε₁ includes, at each photon energy, the part from the empty bands above those that are summed, and from the atoms' cores where their datasets allow that.", "The free electrons' plasma energy is 3.65 eV (3.5 across c and 3.9 along c). The mean ε₁ first rises through zero at 1.17 eV, but with an ε₂ of 17 that is too damped to count as a plasmon. The lowest zero that is sharp, or has little loss, is the plasmon at 18.01 eV.", "The mean ε₂ of the transitions between bands is already over 1 at 0.3 eV, the lowest energy that is looked at, so no onset is given. A clear window, in which it stays under 1 just above the plasmon, is looked for only where the plasmon lies under 5 eV.", "At 633 nm, by axis, ε is 4.6 + 17i across c and −1.1 + 8.5i along c. Depending on the polarisation, it reflects 47% across c and 42% along c, a contrast of 4 points by the unrounded values.", "The absorption of a small sphere of it in water has no strong, clear peak between 0.5 and 5 eV, but rises to 47 μm² per μm³ by 5 eV. The sphere's plasmon needs ε₁ near −3.5 and a small ε₂.", "From 0.77 eV to 2.09 eV, ε₁ is negative for one polarisation and positive for another, and that is the widest of several such stretches. But to count as hyperbolic it has to be larger in size than ε₂ in both, and no such range is 0.05 eV wide. Within that stretch it comes nearest at 1.36 eV, where ε is 7.6 + 17i across c and −6.2 + 14i along c.", "ε₁ only grazes zero at the plasmon of 18.01 eV, so a small change in ε₁ would remove that crossing. At energies just above the plasmon it stays under 0.05, and it turns negative again at 18.47 eV. Its widest positive stretch after that is from 19.11 eV to the spectrum's end, at 24.00 eV."]}, "run_times": {"this_property": ["r²SCAN single point with independent-particle optics (12 atoms, 7×7×7 k-mesh, 99 empty bands, k·p interpolation between the k-points): 2.3 min on 16 vCPUs (Intel Xeon)."]}}